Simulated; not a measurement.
{"material": "amorphous In₁₆Se₇₃S₁₁", "nominal_atomic_percent": {"In": 16.0, "S": 11.0, "Se": 73.0}, "how_its_cells_were_made": "A learned potential (a NEP) cooled 6 melts of about 100 atoms (starting temperature 1200 K) at 0.7 to 2.1 K/ps, under 0.3 GPa, and another, PET-MAD, annealed them. VASP, in r²SCAN+rVV10 without spin, then relaxed each glass's atoms and volume at 0 K. The melts were cooled under a load, which was chosen to bring six trial glasses near their measured densities. So fast a quench leaves more disorder than a real glass has, and the composition may really crystallise or unmix.", "cells": 5, "density": {"method": "The volume that VASP's r²SCAN+rVV10 gave after the learned potential's quench.", "known_error": "It was about 4% under the measured density in 32 chalcogenide glasses and films.", "g_per_cm3": 4.55}, "thermal_conductivity": {"method": "Calculated by the harmonic theory of Allen and Feldman, in r²SCAN+rVV10 without spin, by our plane-wave PAW DFT code. That relaxed each cell's atoms again at its volume, to 0.003 eV/Å, and found its force constants by perturbation theory, at 300 eV and Γ. They were interpolated to 4×4×4 wavevectors, with the long-ranged forces of the Born charges. Those forces are left out in cells 1, 3 and 5, where the filled and empty levels at that k-point, which may be a defect's, lie within 0.5 eV, and the levels there are smeared by 0.05 eV. A mode's diffusivity sums its couplings to the others by the heat flux, and we gave that sum's delta function a Gaussian's standard deviation of 0.37 to 0.39 meV, which is four spacings of the lower half of the modes. The modes have Bose–Einstein statistics, and the structure is frozen at every temperature. Anharmonicity, the long free paths of sound waves, any electrons' heat and a film's interfaces are left out.", "known_error": "It usually reads low, and it failed its check on changes. For about 35 chalcogenide glasses and films at room temperature, it gave a median of about 0.75 of the measured value, and 0.6 to 1.15 for eight in ten. Most bulk selenides read about 0.7, as did Ge₂Sb₂Te₅, the best-measured film, while one laboratory's films and two Te-rich glasses mostly read high. It followed the changes among bulk Ge–Ga–Se glasses, but among like tellurides it did worse than assuming none. Other temperatures are unchecked, and many such glasses soften or crystallise below 600 K.", "numerical_tests": "In tests on about ten chalcogenide cells, another k-point moved the value at 300 K by up to 4%, and the recommended 500 eV by about 1% at most. Leaving out the Born charges' forces lowered it by 2 to 6%. VASP's force constants, with our own sum, gave 7% more in one cell. Twice the atoms moved GeSe₂'s by −1 ± 3%.", "at_300_k_w_per_m_k": 0.151, "its_standard_error_over_the_cells": 0.004, "by_cell_at_300_k_w_per_m_k": {"1": 0.164, "2": 0.144, "3": 0.158, "4": 0.141, "5": 0.148}, "thermal_diffusivity_at_300_k_mm2_per_s": 0.111, "by_temperature_w_per_m_k": {"100 K": 0.139, "150 K": 0.146, "200 K": 0.149, "250 K": 0.15, "300 K": 0.151, "400 K": 0.152, "500 K": 0.152, "600 K": 0.152}}, "minimum_thermal_conductivity": {"method": "Cahill and Pohl's formula, for comparison, with the speeds of sound from Voigt's averages of VASP's r²SCAN+rVV10 elastic constants. For those a learned potential proposed how the ions follow a strain.", "known_error": "It reads high. For about 35 chalcogenides, the value at 300 K was a median 1.3 times the measured one, and 1.1 to 2.1 for eight in ten. Such cells' Young's moduli average about 14% under the measured ones, so the speeds are probably a little low.", "longitudinal_and_transverse_speeds_km_per_s": [2.33, 1.26], "at_300_k_w_per_m_k": 0.28, "at_high_temperature_w_per_m_k": 0.29}, "thermodynamics": {"method": "Our harmonic sums over the same r²SCAN+rVV10 modes of our DFT code, at constant volume.", "known_error": "They weren't checked against measurements. They leave out anharmonicity, expansion, the glass transition and the configurational entropy.", "heat_capacity_j_per_g_k": {"100 K": 0.224, "150 K": 0.263, "200 K": 0.282, "250 K": 0.292, "300 K": 0.298, "400 K": 0.305, "500 K": 0.308, "600 K": 0.31}, "vibrational_entropy_at_300_k_j_per_k_and_mole_of_atoms": 42.6, "zero_point_energy_mev_per_atom": 25.6}, "vibrations": {"method": "Our sums over the same harmonic r²SCAN+rVV10 modes and Allen–Feldman diffusivities of our DFT code, with the cells pooled. A participation ratio is 1 where all atoms share a mode's energy equally.", "known_error": "They weren't checked against measurements. In four cells of various glasses, VASP's wavenumbers agreed within about 5 cm⁻¹ (root mean square). So small a cell describes the lowest band poorly, and overstates a localised mode's participation ratio.", "columns": ["per cent of the modes", "their mean diffusivity in mm²/s", "per cent of the conductivity at 300 K", "their mean participation ratio at Γ", "per cent of the infrared intensity at Γ, by the Born charges of cells 2 and 4"], "by_wavenumber_per_cm": {"0 to 50": [18.1, 0.274, 46.8, 0.44, 3.2], "50 to 100": [26.6, 0.15, 37.4, 0.43, 10.7], "100 to 150": [15.9, 0.065, 9.6, 0.25, 16.0], "150 to 200": [13.0, 0.031, 3.6, 0.15, 25.7], "200 to 250": [12.3, 0.019, 2.0, 0.1, 23.7], "250 to 300": [9.3, 0.009, 0.7, 0.06, 11.3], "300 to 350": [2.3, 0.001, 0.0, 0.02, 6.7], "350 to 400": [1.9, 0.0, 0.0, 0.02, 2.5], "400 to 450": [0.2, 0.0, 0.0, 0.02, 0.0], "450 to 500": [0.2, 0.0, 0.0, 0.02, 0.1], "500 to 550": [0.2, 0.0, 0.0, 0.02, 0.1]}}, "notes_on_the_results": {"remarks": ["1 of the 6 melts showed Bragg peaks at first, and ended amorphous only when cooled again, faster.", "One melt gave no relaxation. The relaxation stalled."]}, "run_times": ["r²SCAN+rVV10 relaxation, perturbation theory and Allen–Feldman sums in our DFT code, 3 runs (100 atoms): 819 to 1,083 s each on 16 vCPUs (AMD EPYC).", "r²SCAN+rVV10 relaxation, perturbation theory with a field and Allen–Feldman sums in our DFT code, 2 runs (100 atoms): 952 to 1,137 s each on 16 vCPUs (AMD EPYC)."]}